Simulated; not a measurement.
{"material": "amorphous SiO₂/largely crystalline HfO₂ with an oxide layer of 75% Ca and 25% Sc", "family": "dipole layers between amorphous silica and largely crystalline hafnia", "design": {"dopant": "Ca", "codopant": "Sc", "share": 25}, "added_cations_1e14_per_cm2": {"Ca": 5.44, "Sc": 1.81}, "method": "Learned potentials made this structure. NEP89 quenched the two films, and PET-MAD relaxed them, and then, with every mass set to 25 u, melted the middle of the stack at 5000 K, held it at 3200 K for 4.5 ps, cooled it to 1400 K in 9 ps and then to 100 K, and relaxed it. r²SCAN at 500 eV (PAW, Γ point, dipole correction) then relaxed it for up to 12 steps, towards 0.12 eV/Å. Atoms tagged 0 stayed where the potentials put them, and those tagged 2 moved as one body. The undoped stacks' and crystalline oxides' values were calculated beforehand in the DFT code, with the same PAW files. A threshold shift is the vacuum step of a blank, which is the same stack with a layer of HfO₂, less this stack's.", "check_against_measurements": "This method missed its check: for six elements, differences between mean shifts were 0.32 V off, where 0.25 was allowed and predicting no change gives 0.44. That supports a large change's direction, and not its size. The other quantities are unchecked. No measured shift was compared for Ca. Measured with Sc alone, in other stacks: −0.05 V for a whole film of its oxide, with fixed charge taken out (Adachi et al., ECS Transactions 11(4), 157, 2007).", "limits": "There is no silicon channel, gate metal or fixed charge, and the layer was put at the interface by hand. The potentials have no explicit long-range electrostatics. PET-MAD's energies favour large dipoles more than r²SCAN's do, so it probably exaggerates differences between layers. The slab's free faces can set its gap. The melt's height is fixed by an assumed volume for each oxide, which the added thickness mostly repeats.", "note": "This is one small glass. Its step scatters from glass to glass by 0.6 to 1.2 V, depending on the layer, so only the mean of many is a prediction. A state's shares are as the DFT code divides it among the atoms, and another division would give other shares.", "zero_of_the_shifts": "The blank only adds HfO₂ to HfO₂, which should shift nothing, yet its vacuum step lies 0.26 ± 0.05 V from that of the stack with no layer, for an unknown cause. So the zero of these shifts is unsure by about that much, and those from the blank were mostly more negative than the measured ones.", "threshold_shift_of_all_cells_V": {"mean": -0.64, "standard_error": 0.078, "cells": 128, "mean_from_the_stack_with_no_layer": -0.376}, "r2SCAN": {"vacuum_step_hafnia_less_silica_eV": -0.992, "slab_gap_eV": 3.784, "highest_filled_state_shares": {"O": 0.96, "Si": 0.0, "Hf": 0.04, "Ca": 0.0, "Sc": 0.0}, "lowest_empty_state_shares": {"O": 0.54, "Si": 0.06, "Hf": 0.23, "Ca": 0.15, "Sc": 0.02}, "threshold_shift_V": -0.098, "largest_force_left_eV_per_angstrom": 0.101, "dopants": {"Ca": {"effective_coordination_number": 4.18, "oxygen_bond_angstrom": 2.309, "share_of_its_oxygens_on_Si": 0.48, "share_of_its_oxygens_on_Hf": 0.62}, "Sc": {"effective_coordination_number": 4.58, "oxygen_bond_angstrom": 2.051, "share_of_its_oxygens_on_Si": 0.5, "share_of_its_oxygens_on_Hf": 0.5}}, "Si_O_Si_bridges": 43, "oxygens_on_one_Si": 10, "O_O_bonds": 0}, "structure_from_the_learned_potentials": {"cell_angstrom": [10.5, 10.5, 29.0], "elements": "O O O Si O O Si Si O O O O O O Si O O Si Si O O O Si O O Si Si Si Si O O O Si Si O O O O O O O O O Si O Si O O O O O O Si Si Si O Si O Si O Si O O Si O Si Si O O O O O O O Hf Hf O O O Hf O O O Hf O Hf Hf O O O O Hf O Hf O O Hf O Hf O Hf O O Hf O Hf O O O O O O Hf O O O O Hf Hf Hf O O O O O Hf O Hf O O O Hf Hf Hf O O Hf O Hf O O O O O O O O Ca Ca Ca O O O O Ca Sc Sc Ca Ca O O", "tags": "01010100010011000111100111110000001010000111001100110011100000001111001121211112211112222111111121111222212212222111221122211112121121122122112111111111111111111", "positions_angstrom": [[1.491, 1.993, 8.924], [2.239, 4.144, 10.152], [9.067, 2.102, 5.418], [6.382, 9.362, 10.903], [9.126, 8.83, 7.576], [1.361, 5.968, 11.757], [10.117, 4.784, 8.3], [3.852, 3.66, 6.587], [1.049, 8.034, 7.643], [5.22, 8.399, 10.305], [8.272, 7.332, 5.575], [5.706, 0.946, 8.145], [7.417, 2.291, 9.739], [0.494, 10.026, 9.237], [5.2, 6.271, 7.202], [8.322, 10.027, 5.38], [3.523, 3.583, 8.147], [0.669, 0.978, 9.891], [2.443, 4.701, 11.645], [8.72, 3.312, 11.931], [0.173, 8.291, 11.938], [2.605, 4.09, 5.675], [10.39, 8.672, 8.578], [1.366, 0.959, 11.358], [1.155, 3.822, 15.934], [1.766, 1.842, 12.656], [9.187, 7.827, 11.323], [1.348, 5.286, 15.202], [1.323, 4.971, 6.049], [8.034, 4.657, 5.772], [4.728, 7.453, 6.196], [4.507, 6.543, 8.649], [7.152, 0.854, 8.896], [3.943, 8.838, 6.492], [2.599, 7.822, 10.354], [4.949, 4.838, 6.497], [9.68, 4.328, 9.847], [9.481, 3.463, 7.596], [6.614, 1.457, 5.699], [8.233, 0.871, 7.677], [0.058, 4.29, 5.31], [7.251, 10.024, 9.715], [3.914, 5.006, 12.03], [3.928, 7.916, 9.378], [1.112, 4.947, 7.677], [1.286, 8.006, 6.03], [9.731, 1.614, 10.15], [3.894, 2.007, 10.341], [4.82, 10.1, 6.065], [6.773, 6.34, 7.463], [1.067, 1.541, 14.039], [9.649, 7.804, 9.752], [9.26, 3.594, 5.979], [5.319, 1.043, 6.555], [2.832, 2.862, 9.39], [2.579, 8.078, 13.053], [4.675, 1.557, 11.735], [9.29, 6.03, 7.66], [9.034, 8.709, 5.951], [0.013, 8.662, 5.302], [8.076, 6.075, 6.579], [2.578, 8.879, 5.641], [1.52, 6.485, 5.552], [8.101, 0.973, 6.054], [8.85, 6.372, 11.932], [1.732, 7.653, 11.808], [8.819, 2.922, 10.353], [1.55, 3.502, 12.446], [3.565, 8.89, 8.071], [4.25, 2.17, 6.159], [5.55, 0.108, 11.645], [7.708, 8.646, 11.643], [6.918, 5.406, 22.992], [8.832, 2.719, 17.748], [4.206, 5.643, 23.092], [4.606, 9.142, 19.33], [5.623, 5.038, 17.713], [3.312, 9.505, 20.979], [0.257, 5.081, 18.329], [4.323, 1.74, 23.131], [8.23, 0.292, 23.134], [0.037, 5.469, 14.235], [7.654, 4.153, 19.942], [9.515, 8.764, 19.368], [5.708, 3.926, 15.2], [6.988, 7.334, 22.305], [1.424, 3.599, 21.522], [5.285, 7.356, 23.524], [0.004, 3.524, 23.111], [0.503, 10.304, 19.692], [2.87, 8.436, 18.23], [1.724, 3.565, 17.904], [8.148, 7.41, 18.8], [1.767, 10.108, 17.825], [8.365, 1.325, 20.729], [2.911, 5.38, 17.708], [9.581, 9.114, 22.927], [3.532, 2.787, 17.242], [4.231, 5.293, 19.32], [7.696, 8.345, 16.232], [9.597, 1.514, 19.104], [8.047, 8.092, 23.698], [8.334, 6.216, 21.161], [9.197, 5.143, 22.685], [5.714, 1.99, 21.698], [4.886, 1.841, 18.612], [2.737, 2.15, 22.049], [4.917, 5.43, 21.277], [2.404, 3.745, 19.767], [2.352, 5.056, 22.529], [3.001, 0.032, 23.291], [8.506, 9.047, 21.216], [6.408, 3.912, 21.543], [8.154, 0.6, 15.237], [2.572, 6.46, 20.096], [5.072, 3.443, 19.738], [10.28, 6.803, 23.171], [4.196, 8.97, 22.761], [6.389, 7.121, 17.361], [7.331, 10.268, 16.784], [4.654, 3.691, 23.606], [5.514, 0.051, 23.251], [8.041, 3.33, 22.59], [8.33, 3.438, 15.032], [0.134, 7.211, 19.914], [8.945, 5.53, 19.314], [5.031, 6.894, 15.875], [9.408, 1.835, 22.468], [5.696, 9.2, 17.566], [0.229, 0.386, 23.079], [5.19, 7.154, 19.102], [7.262, 3.694, 16.641], [6.85, 0.15, 21.625], [1.5, 6.855, 18.346], [5.825, 0.308, 19.719], [2.9, 7.384, 22.987], [1.71, 0.254, 21.558], [0.272, 8.536, 17.687], [1.316, 6.861, 21.78], [5.821, 8.804, 21.358], [0.316, 1.973, 20.878], [10.445, 4.984, 21.048], [0.858, 8.83, 21.894], [8.691, 10.397, 18.271], [3.404, 1.506, 12.846], [2.401, 10.186, 16.0], [8.063, 5.535, 17.155], [9.441, 6.982, 15.946], [10.016, 2.096, 15.686], [3.056, 8.012, 15.179], [2.87, 5.332, 14.688], [1.212, 6.633, 16.168], [6.283, 1.717, 17.189], [5.733, 2.57, 12.367], [3.021, 1.667, 15.288], [10.026, 4.916, 12.405], [4.333, 5.024, 16.112], [5.707, 4.685, 13.069], [7.572, 1.952, 13.539], [0.833, 1.672, 17.807], [3.411, 0.425, 18.74]]}, "structure_after_r2SCAN": {"cell_angstrom": [10.5, 10.5, 29.0], "elements": "O O O Si O O Si Si O O O O O O Si O O Si Si O O O Si O O Si Si Si Si O O O Si Si O O O O O O O O O Si O Si O O O O O O Si Si Si O Si O Si O Si O O Si O Si Si O O O O O O O Hf Hf O O O Hf O O O Hf O Hf Hf O O O O Hf O Hf O O Hf O Hf O Hf O O Hf O Hf O O O O O O Hf O O O O Hf Hf Hf O O O O O Hf O Hf O O O Hf Hf Hf O O Hf O Hf O O O O O O O O Ca Ca Ca O O O O Ca Sc Sc Ca Ca O O", "tags": "01010100010011000111100111110000001010000111001100110011100000001111001121211112211112222111111121111222212212222111221122211112121121122122112111111111111111111", "positions_angstrom": [[1.491, 1.993, 8.924], [2.241, 4.117, 10.153], [9.067, 2.102, 5.418], [6.42, 9.336, 10.886], [9.126, 8.83, 7.576], [1.383, 5.909, 11.752], [10.117, 4.784, 8.3], [3.852, 3.66, 6.587], [1.049, 8.034, 7.643], [5.232, 8.409, 10.281], [8.272, 7.332, 5.575], [5.706, 0.946, 8.145], [7.419, 2.29, 9.713], [0.496, 10.026, 9.214], [5.2, 6.271, 7.202], [8.322, 10.027, 5.38], [3.523, 3.583, 8.147], [0.676, 0.969, 9.879], [2.476, 4.654, 11.652], [8.705, 3.264, 11.921], [0.217, 8.248, 11.925], [2.605, 4.09, 5.675], [10.39, 8.672, 8.578], [1.398, 0.908, 11.323], [1.145, 3.522, 15.838], [1.834, 1.764, 12.624], [9.225, 7.791, 11.321], [1.377, 4.963, 15.105], [1.323, 4.971, 6.049], [8.034, 4.657, 5.772], [4.728, 7.453, 6.196], [4.507, 6.543, 8.649], [7.152, 0.854, 8.896], [3.943, 8.838, 6.492], [2.612, 7.793, 10.349], [4.949, 4.838, 6.497], [9.688, 4.309, 9.847], [9.481, 3.463, 7.596], [6.614, 1.457, 5.699], [8.233, 0.871, 7.677], [0.058, 4.29, 5.31], [7.274, 10.018, 9.701], [3.955, 5.004, 11.963], [3.932, 7.913, 9.376], [1.112, 4.947, 7.677], [1.286, 8.006, 6.03], [9.734, 1.597, 10.147], [3.9, 1.956, 10.28], [4.82, 10.1, 6.065], [6.773, 6.34, 7.463], [1.178, 1.352, 13.993], [9.673, 7.786, 9.746], [9.26, 3.594, 5.979], [5.319, 1.043, 6.555], [2.834, 2.847, 9.379], [2.63, 7.955, 13.052], [4.714, 1.535, 11.657], [9.29, 6.03, 7.66], [9.034, 8.709, 5.951], [0.013, 8.662, 5.302], [8.076, 6.075, 6.579], [2.578, 8.879, 5.641], [1.52, 6.485, 5.552], [8.101, 0.973, 6.054], [8.898, 6.336, 11.921], [1.762, 7.585, 11.807], [8.815, 2.897, 10.348], [1.614, 3.415, 12.431], [3.565, 8.89, 8.071], [4.25, 2.17, 6.159], [5.603, 0.087, 11.638], [7.74, 8.609, 11.614], [6.943, 5.006, 22.852], [8.85, 2.339, 17.641], [4.231, 5.243, 22.952], [4.619, 8.745, 19.178], [5.657, 4.632, 17.583], [3.336, 9.11, 20.833], [0.296, 4.694, 18.208], [4.348, 1.34, 22.992], [8.255, -0.109, 22.994], [0.061, 5.227, 14.161], [7.688, 3.766, 19.806], [9.516, 8.377, 19.23], [5.753, 3.456, 15.086], [7.013, 6.933, 22.166], [1.449, 3.199, 21.383], [5.31, 6.956, 23.385], [0.029, 3.123, 22.972], [0.518, 9.914, 19.556], [2.885, 8.054, 18.087], [1.74, 3.186, 17.774], [8.151, 7.04, 18.671], [1.765, 9.72, 17.698], [8.389, 0.919, 20.592], [2.946, 4.999, 17.579], [9.606, 8.713, 22.788], [3.568, 2.442, 17.082], [4.255, 4.895, 19.195], [7.72, 7.975, 16.099], [9.614, 1.12, 18.978], [8.072, 7.691, 23.559], [8.358, 5.816, 21.021], [9.222, 4.742, 22.546], [5.738, 1.589, 21.559], [4.898, 1.442, 18.491], [2.762, 1.749, 21.91], [4.942, 5.03, 21.138], [2.448, 3.363, 19.63], [2.377, 4.655, 22.389], [3.026, -0.368, 23.152], [8.53, 8.646, 21.077], [6.433, 3.511, 21.404], [8.079, 0.286, 15.096], [2.603, 6.08, 19.968], [5.11, 3.046, 19.602], [10.305, 6.402, 23.032], [4.221, 8.569, 22.622], [6.418, 6.721, 17.213], [7.331, 9.891, 16.641], [4.679, 3.29, 23.467], [5.539, -0.35, 23.112], [8.066, 2.93, 22.45], [8.41, 3.148, 15.002], [0.139, 6.823, 19.775], [8.982, 5.148, 19.186], [5.136, 6.398, 15.67], [9.433, 1.434, 22.329], [5.666, 8.81, 17.373], [0.254, -0.015, 22.939], [5.2, 6.763, 18.938], [7.302, 3.327, 16.587], [6.875, -0.25, 21.486], [1.528, 6.472, 18.233], [5.843, -0.096, 19.567], [2.924, 6.983, 22.848], [1.735, -0.147, 21.418], [0.277, 8.153, 17.553], [1.341, 6.46, 21.64], [5.846, 8.404, 21.219], [0.338, 1.584, 20.734], [10.479, 4.592, 20.911], [0.883, 8.429, 21.755], [8.713, 10.016, 18.111], [3.473, 1.424, 12.78], [2.408, 9.781, 15.882], [8.092, 5.18, 17.055], [9.502, 6.677, 15.879], [10.044, 1.75, 15.572], [3.153, 7.624, 15.148], [2.897, 4.984, 14.576], [1.279, 6.298, 16.077], [6.29, 1.332, 17.082], [5.754, 2.586, 12.221], [3.139, 1.201, 15.19], [10.04, 4.822, 12.319], [4.353, 4.535, 16.012], [5.683, 4.638, 13.097], [7.441, 1.836, 13.545], [0.853, 1.292, 17.664], [3.413, 0.046, 18.595]]}, "run_times": ["melt and quench of 2 cells with the learned potential PET-MAD, 64 runs (161 atoms): 2,062 to 7,058 s each on 4 vCPUs (AMD EPYC, Intel Xeon).", "r²SCAN relaxation, 128 runs (161 atoms): 92 to 856 s each on 16 vCPUs (AMD EPYC, Intel Xeon).", "HSE06 single point, 4 runs (161 atoms): 427 to 442 s each on 16 vCPUs (AMD EPYC)."]}